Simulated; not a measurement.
{"material": "amorphous As₁₆Sn₁₃Se₇₁", "nominal_atomic_percent": {"As": 16.0, "Se": 71.0, "Sn": 13.0}, "how_its_cells_were_made": "A learned potential (a NEP) cooled 6 melts of about 100 atoms (starting temperature 1200 K) at 0.7 K/ps, under 0.3 GPa, and another, PET-MAD, annealed them. VASP, in r²SCAN+rVV10 without spin, then relaxed each glass's atoms and volume at 0 K. The melts were cooled under a load, which was chosen to bring six trial glasses near their measured densities. So fast a quench leaves more disorder than a real glass has, and the composition may really crystallise or unmix.", "cell": "Number 1 of 6. One cell's values scatter about the glass's.", "atoms_in_the_cell": {"As": 16, "Se": 71, "Sn": 13}, "structure": {"method": "A learned potential's quench, last relaxed in r²SCAN+rVV10 by our DFT code.", "cubic_cell_side_angstrom": 14.444, "positions_angstrom": {"As": [[6.15, 12.34, 5.23], [4.45, 10.77, 2.19], [8.13, 13.28, 2.36], [9.24, 10.09, 13.22], [10.89, 13.2, 13.06], [3.1, 4.2, 4.04], [12.67, 2.03, 9.29], [11.81, 9.94, 9.34], [1.23, 2.29, 0.9], [10.07, 5.7, 1.04], [4.64, 8.52, 11.21], [8.22, 1.67, 12.83], [11.98, 12.58, 5.2], [9.22, 11.28, 6.92], [14.25, 0.04, 6.93], [1.32, 11.0, 0.54]], "Se": [[2.85, 14.42, 10.48], [9.26, 9.85, 1.22], [4.22, 13.37, 8.9], [3.76, 11.09, 9.21], [7.67, 5.78, 1.33], [0.58, 7.35, 8.86], [2.61, 0.61, 14.24], [3.05, 9.39, 5.99], [10.44, 4.22, 13.59], [3.49, 2.79, 5.92], [9.6, 10.85, 9.28], [11.66, 0.06, 3.75], [11.47, 6.01, 5.96], [11.46, 10.86, 12.75], [6.47, 3.37, 12.66], [10.8, 13.93, 10.79], [8.21, 13.53, 4.77], [5.37, 1.21, 3.35], [9.18, 0.98, 2.02], [6.64, 1.11, 7.36], [12.49, 9.31, 3.28], [13.67, 2.12, 5.88], [8.47, 13.0, 13.67], [1.53, 1.26, 3.14], [14.42, 12.76, 5.08], [8.99, 9.22, 5.64], [13.69, 12.06, 1.1], [13.31, 6.81, 12.15], [6.86, 11.31, 7.31], [5.05, 2.58, 10.98], [2.94, 12.23, 3.41], [0.59, 5.74, 5.91], [4.13, 7.66, 3.12], [10.51, 3.94, 2.65], [13.43, 5.25, 1.75], [1.63, 11.57, 12.66], [7.46, 1.84, 0.66], [7.99, 3.64, 5.71], [5.12, 12.36, 0.55], [6.57, 9.96, 11.18], [4.55, 6.05, 4.9], [9.02, 7.31, 8.81], [4.71, 3.26, 2.46], [2.48, 5.65, 12.1], [8.3, 0.05, 8.67], [2.08, 10.81, 7.57], [14.43, 13.31, 12.27], [11.21, 7.57, 9.48], [12.02, 13.69, 7.38], [8.86, 3.72, 9.83], [14.35, 3.09, 12.46], [6.33, 10.47, 3.72], [7.11, 14.06, 12.1], [14.38, 8.97, 14.41], [4.1, 6.16, 8.86], [6.06, 5.46, 7.76], [3.69, 9.18, 13.35], [0.3, 8.82, 3.84], [0.91, 9.16, 10.38], [12.21, 1.37, 11.58], [1.74, 3.11, 9.32], [13.41, 1.48, 0.65], [12.76, 10.01, 7.08], [9.95, 2.34, 5.88], [12.5, 4.41, 9.3], [5.82, 6.46, 11.78], [3.04, 6.41, 1.47], [0.66, 13.53, 10.05], [8.1, 7.15, 3.2], [9.74, 7.76, 12.89], [10.13, 11.9, 1.96]], "Sn": [[3.77, 14.18, 1.91], [13.91, 14.22, 2.54], [0.35, 5.01, 10.58], [6.53, 3.18, 8.94], [11.42, 8.51, 5.52], [2.61, 7.0, 6.96], [0.59, 7.21, 1.85], [1.19, 3.46, 6.9], [7.91, 7.75, 11.1], [1.53, 7.93, 12.54], [12.93, 4.81, 13.67], [10.08, 1.94, 8.46], [9.46, 5.35, 4.5]]}}, "density": {"method": "The volume that VASP's r²SCAN+rVV10 gave after the learned potential's quench.", "known_error": "It was about 4% under the measured density in 32 chalcogenide glasses and films.", "g_per_cm3": 4.6}, "thermal_conductivity": {"method": "Calculated by the harmonic theory of Allen and Feldman, in r²SCAN+rVV10 without spin, by our plane-wave PAW DFT code. That relaxed the cell's atoms again at its volume, to 0.003 eV/Å, and found its force constants by perturbation theory, at 300 eV and Γ. They were interpolated to 4×4×4 wavevectors, with the long-ranged forces of the Born charges. A mode's diffusivity sums its couplings to the others by the heat flux, and we gave that sum's delta function a Gaussian's standard deviation of 0.35 meV, which is four spacings of the lower half of the modes. The modes have Bose–Einstein statistics, and the structure is frozen at every temperature. Anharmonicity, the long free paths of sound waves, any electrons' heat and a film's interfaces are left out.", "known_error": "It usually reads low, and it failed its check on changes. For about 35 chalcogenide glasses and films at room temperature, it gave a median of about 0.75 of the measured value, and 0.6 to 1.15 for eight in ten. Most bulk selenides read about 0.7, as did Ge₂Sb₂Te₅, the best-measured film, while one laboratory's films and two Te-rich glasses mostly read high. It followed the changes among bulk Ge–Ga–Se glasses, but among like tellurides it did worse than assuming none. Other temperatures are unchecked, and many such glasses soften or crystallise below 600 K.", "at_300_k_w_per_m_k": 0.138, "along_x_y_and_z_at_300_k_w_per_m_k": [0.12, 0.146, 0.149], "by_temperature_w_per_m_k": {"100 K": 0.125, "150 K": 0.133, "200 K": 0.136, "250 K": 0.137, "300 K": 0.138, "400 K": 0.139, "500 K": 0.14, "600 K": 0.14}}, "dielectric_response": {"method": "Perturbation theory in r²SCAN+rVV10 by our DFT code, on one shifted k-point, with the ions' part from the harmonic modes at Γ. One soft mode can dominate that part in a cell.", "known_error": "These weren't checked against measurements, and defect levels in a quenched cell's gap can inflate them. In 99 chalcogenide cells the electronic constant was a median 6% above that of a method in VASP, and the static one 9%.", "electronic_dielectric_constant": 8.2, "static_dielectric_constant": 12.2, "mean_born_charges_e": {"As": 1.75, "Se": -0.95, "Sn": 3.04}}, "run_times": ["r²SCAN+rVV10 relaxation, perturbation theory with a field and Allen–Feldman sums in our DFT code (100 atoms): 945 s on 16 vCPUs (AMD EPYC)."]}